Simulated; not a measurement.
{"formula": "AuGeAs", "space_group": "C2", "property": "quasiparticle band gap", "method": {"name": "G₀W₀ from HSE06 with the DFT code's correction for the incomplete basis, without phonons or spin–orbit coupling, but for the values that name the coupling", "program": "The DFT code, with the basis correction from", "known_error": "In our one test on a compound of Au, G₀W₀ from HSE06 with the basis correction and the self-energy's diagonal alone lay 0.25 eV below one measured optical gap (9%), which an exciton can lower. Spin–orbit coupling was left out of that test."}, "notes": ["For the gap with spin–orbit coupling, each band edge is moved as the coupling moves it in r²SCAN.", "Coordinates of k are in the reciprocal axes of the conventional cell."], "caution": "The crystal's structure or ground state is in some doubt; see the notes after the results.", "structure": {"cell": {"a": 7.51, "b": 6.267, "c": 6.338, "beta": 118.85}, "sites": [["Au", "4c", 0.2486, 0, 0.2468], ["Ge", "4c", 0.1858, 0.3693, 0.0791], ["As", "4c", 0.1853, 0.1255, 0.5851]], "relaxed_in": "r²SCAN", "starting_structure": "a calculated one from the Materials Project"}, "values": {"band_gap_eV": 0.45, "gap_type": "indirect", "valence_top_at": "near k = (0.58, 0, −0.34)", "conduction_bottom_at": "near k = (0.34, 0.43, −0.54)", "least_direct_gap_eV": 0.77, "least_direct_gap_at": "near k = (0.38, 0.47, −0.5)", "numerical_error_eV": 0.26, "quasiparticle_weight_at_valence_top": 0.79, "quasiparticle_weight_at_conduction_bottom": 0.79, "gap_between_the_same_states_in_HSE06_eV": 0.44, "gap_between_the_same_states_with_bare_exchange_eV": 3.6, "band_gap_with_spin_orbit_eV": 0.46, "least_direct_gap_with_spin_orbit_eV": 0.75}, "ground_state": {"method": "r²SCAN", "program": "dft", "energy_above_hull_meV_per_atom": 36, "band_gap_eV": 0.26, "band_gap_with_spin_orbit_eV": 0.27, "magnetic_order": "none"}, "notes_on_the_results": {"notes": ["On 96 k-points, with the screening and the empty bands cut off at 100 eV, G₀W₀'s gap is an unconverged 0.67 eV between the final edge states. Extrapolating the mesh, from 48 and 96 points, changes that by +0.01 eV. The DFT code's own correction for the incomplete basis, taken from two further runs on that finer mesh, one without it and one with it and with the program's own choice of bands and screening cutoff, changes it by −0.23 eV. An edge lies between the mesh's points, where the correction is interpolated. The numerical error is about ±0.26 eV, mostly from the basis. The basis's share of that error isn't measured for this crystal, but is taken as 40% of the correction, and at least 0.25 eV.", "The compact d levels of Au converge very slowly with the basis in GW, so where they form a band edge, the gap rests on the DFT code's correction for that basis, and may be off by a few tenths of an eV. Its accuracy isn't established for Au, where the error may be larger.", "Spin–orbit coupling changes r²SCAN's gap by under 0.02 eV.", "As is usual, this G₀W₀ takes only the self-energy's diagonal, and linearises the quasiparticle equation. The weights Z are from the runs without the basis correction.", "The DFT code gives the quasiparticle levels and their correction for the basis, and our own scripts extrapolate them in k-points and interpolate them onto a denser mesh of k-points.", "The remaining notes are on the crystal's structure and ground state.", "The crystal lies 36 meV per atom above another structure of this formula, one from our own calculations in space group Cc."]}, "run_times": {"this_property": ["G₀W₀@HSE06 quasiparticle energies with their ground state, 2 runs (6 atoms, 345 bands, 100 eV screening cutoff): 33 s (48 k-points) and 2.5 min (96 k-points) on 16 vCPUs (Intel Xeon).", "r²SCAN single point with band energies, 2 runs (6 atoms, 175 k-points): 8 s (bands at 4 k-points) and 10 s (bands at 40 k-points) on 4 vCPUs (AMD EPYC).", "G₀W₀@HSE06 quasiparticle energies without the basis correction, with their ground state (6 atoms, 96 k-points, 345 bands, 100 eV screening cutoff): 3.0 min on 4 vCPUs (Intel Xeon).", "G₀W₀@HSE06 quasiparticle energies with the basis correction, with their ground state (6 atoms, 96 k-points, 235 bands, 100 eV screening cutoff): 2.9 min on 4 vCPUs (Intel Xeon).", "r²SCAN+SOC single point with band energies (6 atoms, 120 k-points, with a search for the band edges over many further k-points): 23 s on 16 vCPUs (Intel Xeon).", "Together these used 79 vCPU-minutes."]}}